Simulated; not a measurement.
{"formula": "AgScP2O7", "space_group": "P2_1/c", "property": "spin–orbit splittings at the band edges", "method": {"name": "r²SCAN with spin–orbit coupling", "program": "dft", "known_error": "In our tests on 11 semiconductors with no atom heavier than tellurium, r²SCAN's split-off energies were typically 5% under the measured ones (in Carrier and Wei, arXiv:cond-mat/0403409), while its gaps are usually too narrow, and its spin splittings have had only one test against measurement (Sakano et al., arXiv:1205.3005)."}, "notes": ["The bands, and so the gap, were made self-consistent with spin–orbit coupling, with no atom moved.", "The crystal has an inversion, which with time reversal keeps every level twofold, so no band's spins are split.", "Coordinates of k are in the reciprocal axes of the conventional cell.", "The remaining notes are on the crystal's structure and ground state.", "r²SCAN puts Cu's and Ag's filled d levels too high, so such a compound's gap is typically 0.8 to 1.5 eV too narrow, and can close."], "structure": {"cell": {"a": 7.446, "b": 8.224, "c": 9.851, "beta": 111.59}, "sites": [["Ag", "4e", 0.2043, 0.0249, 0.1886], ["Sc", "4e", 0.2405, 0.0081, 0.7462], ["P", "4e", 0.1772, 0.7108, 0.9515], ["P", "4e", 0.4231, 0.2462, 0.0409], ["O", "4e", 0.0421, 0.5881, 0.8491], ["O", "4e", 0.1372, 0.6148, 0.3945], ["O", "4e", 0.1918, 0.6994, 0.1085], ["O", "4e", 0.3161, 0.1354, 0.6001], ["O", "4e", 0.3164, 0.2113, 0.8805], ["O", "4e", 0.3815, 0.6592, 0.9428], ["O", "4e", 0.482, 0.0923, 0.1344]], "relaxed_in": "r²SCAN", "starting_structure": "a guess, made by putting other elements into another crystal's structure, and relaxing or resizing it with learned potentials"}, "values": {"r²SCAN_gap_without_the_coupling_eV": 3.9, "r²SCAN_gap_with_the_coupling_eV": 3.82, "valence_top_at": "zone-boundary point k = (0.5, 0.5, −0.5)", "conduction_bottom_at": "Γ", "valence_spin_splitting_meV": 0, "valence_spin_splitting_coefficient_α_eV_Å": 0, "conduction_spin_splitting_meV": 0, "conduction_spin_splitting_coefficient_α_eV_Å": 0}, "ground_state": {"method": "r²SCAN", "program": "dft", "energy_above_hull_meV_per_atom": 0, "magnetic_order": "none"}, "notes_on_the_results": {"notes": ["Without the coupling, neither edge is a threefold level that lies clear of the other bands, so no split-off energy is given."]}, "run_times": {"this_property": ["r²SCAN+SOC single point with band energies (44 atoms, 3×3×3 k-mesh, with a search for the band edges over many further k-points): 41 s on 16 vCPUs (AMD EPYC)."]}}